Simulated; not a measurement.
{"formula": "Li2Sm2Ge3", "space_group": "Cmcm", "property": "plasma frequency and Fermi velocity", "method": {"name": "r²SCAN", "program": "Our DFT code and BoltzTraP2 26.3.1", "known_error": "In our tests on 28 metals, its plasma frequencies missed the measured ones by 13% in the median and were mostly too high, most of all in the magnets Fe and FeSn, at 1.7 and 2.6 times the measured."}, "notes": ["BoltzTraP2 interpolated the bands from 6410 irreducible k-points. The sums over the Fermi surface are at 300 K, without spin–orbit coupling. The plasma frequency is Drude's, unscreened. All electrons are taken to have one mean free path λ, which isn't calculated. Correlations that make electrons heavier are left out.", "The remaining notes are on the crystal's structure and ground state.", "Sm is calculated as trivalent, with its 4f electrons held in the core, so their moment and levels are left out. Its PAW file is pslibrary's, regenerated with an added f projector that was set by agreement with VASP."], "values": {"plasma_frequency_eV": 2.07, "rms_fermi_velocity_1e5_m_per_s": 4.24, "resistivity_times_mean_free_path_1e-16_ohm_m2": 53.1, "lowest_plasma_frequency_eV": 1.4, "highest_plasma_frequency_eV": 2.4, "resistivity_times_mean_free_path_along_best_axis_1e-16_ohm_m2": 39.1, "resistivity_times_mean_free_path_along_worst_axis_1e-16_ohm_m2": 117}, "structure": {"cell": {"a": 4.384, "b": 18.517, "c": 6.863}, "sites": [["Li", "8f", 0, 0.1914, 0.0613], ["Sm", "4c", 0, 0.3426, 0.25], ["Sm", "4c", 0, 0.5528, 0.25], ["Ge", "4c", 0, 0.7204, 0.25], ["Ge", "8f", 0, 0.062, 0.567]], "relaxed_in": "r²SCAN", "starting_structure": "a measured one from the Crystallography Open Database"}, "ground_state": {"method": "r²SCAN", "program": "our DFT code", "energy_above_hull_meV_per_atom": 0, "magnetic_order_without_4f_moments": "none"}, "notes_on_the_results": {"notes": ["The plasma frequency is 2.40 eV along a, 2.27 along c and 1.40 along b, with a root mean square of 2.07. On their own k-mesh, these sums have 0.18 states per eV and atom at the Fermi level.", "The resistivity times λ is 39.1 × 10⁻¹⁶ Ω m² along a, 44.6 along c and 117 along b, with a harmonic mean of 53.1."]}, "run_times": {"this_property": ["Our DFT code, r²SCAN single point with band energies, 14 runs (14 atoms, 162 k-points): from 12 s (bands at 62 k-points) to 77 s (bands at 2,137 k-points) on 16 vCPUs, summing to 8.8 min.", "BoltzTraP2, band interpolation and Boltzmann transport, 5 runs (14 atoms, 5 bands): from 3 s (62 irreducible k-points) to 38 s (2,423 irreducible k-points) on 4 vCPUs (AMD EPYC), summing to 53 s.", "BoltzTraP2, band interpolation and Boltzmann transport (14 atoms, 5 bands, 6,410 irreducible k-points): 2.1 min on 32 vCPUs (Intel Xeon).", "Together these used 3.6 vCPU-hours."]}}